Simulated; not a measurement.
{"subject": "Segregation of P to the coincidence interface of Cu(001) with TiN(001)", "series": ["Guests at the coincidence interface of Cu(001) with TiN(001), in which the guest changes", "P at the interfaces of Cu (fcc), in which the other material or the faces that meet changes"], "method": "Plane-wave PAW r²SCAN, at a cutoff of 510 eV, with no spin–orbit coupling, zero-point energy or entropy. The periodic cell has 177 sites and one guest for every 0.83 nm² of the interface, 9.1 Å from its images. Its size is fixed, and its second interface, whose atoms are held, is 15.0 Å away across the Cu. The learned potential PET-MAD proposed forms at the interface from 76 starts. r²SCAN relaxed 8 of those forms, mostly the likeliest to be lowest. The perfect crystal, in a cell of 108 sites, was searched likewise. The starts had the guest both on sites and in holes, and an atom that it replaces goes to the perfect crystal. A guest beside a vacancy wasn't tried, and a large one may lie lower there. Nor was it tried on the sites of the TiN or inside that, where it may lie lower. Relaxations ran to 0.015 eV/Å, looser than the program's default, on 5 k-points with a Gaussian smearing of 0.25 eV. Each energy is a single point on 30 k-points, at a smearing of 0.15 eV, with a search for lower electronic states, extrapolated to no smearing. In those the program solves a few k-points and interpolates to the rest, which isn't its default, and the search's trials take a coarser mesh. The other cells' meshes are about as dense. The other methods are such single points on r²SCAN's lowest structures, scaled to their own volume of Cu: PBEsol (480 eV, lengths × 0.9964) and RPBE (480 eV, lengths × 1.0269). Neighbours are an element's atoms up to 1.25 times as far as its nearest. A segregation energy is a form's energy less that of the guest's lowest form in the perfect crystal, so a negative one means that the interface binds it. Whether the guest would dissolve or precipitate isn't tested.", "known_errors": "In our tests on 6 cases at interfaces, twice the area moved the lowest segregation energy by 0.04 eV on average (8% of the mean size, and at most 0.11 eV), and the change in the work of separation by 0.07 eV on average (8% of the mean size, and at most 0.18 eV). Harder searches on other potentials found a form over 0.05 eV lower, in the bulk or at the interface, in none of 20 random cases, and on the faces in 4 of 20. None of those tests had a compound wire or SiO2. ", "lab_check": "Too few measurements could be compared to pass or fail our segregation energies at interfaces. Against the only one, a loosely measured enthalpy at Al's interface with Al₂O₃, r²SCAN bound the guest too weakly, by 57% of the measured size.", "clean_interface": {"method": "r²SCAN", "surface_cells_of_wire_and_partner": [13, 9], "angle_between_their_shortest_lattice_vectors_deg": 33.7, "wire_strain_percent": 0, "partner_principal_strains_percent": [1.5, 1.5], "wire_thickness_A": 15.0, "partner_thickness_A": 8.6, "wire_atoms_in_a_full_layer": 13, "wire_atoms_added_at_the_interface": 1, "wires_outer_layers": [{"atoms": 14, "spacing_from_the_partners_first_layer_A": 2.32}], "pairs_across_the_interface": {"Cu-N": {"shortest_A": 1.99, "within_2.44_A": {"pairs_per_nm2": 7.2, "mean_A": 2.01}}, "Cu-Ti": {"shortest_A": 2.67, "within_3.5_A": {"pairs_per_nm2": 45.7, "mean_A": 2.96}}}, "work_of_separation_J_m2": 1.44, "parted_face": "The faces keep the interface's own arrangement or number of atoms, so they aren't both perfect.", "work_of_adhesion_against_a_perfect_face_J_m2": 1.32, "work_of_parting_one_layer_within_the_wire_J_m2": 2.85, "found_by": "learned potentials' searches over translations and the number of the wire's atoms, with the lowest forms relaxed in r²SCAN. The orientation and termination were chosen, and the interface was kept sharp."}, "in_the_perfect_crystal": [{"form": "in place of Cu", "r²SCAN": {"site_without_the_guest": {"neighbours": "12 Cu at a mean 2.53 Å", "Voronoi_volume_A3": 11.4}, "guest_to_neighbours_A": {"Cu": [2.53, 2.53, 2.53, 2.53, 2.53, 2.53, 2.53, 2.53, 2.53, 2.53, 2.53, 2.53]}, "guest_Voronoi_volume_A3": 11.4, "largest_move_of_the_host_A": 0.03, "guest_Bader_charge_e": -0.57}}], "at_the_interface": [{"form": "in place of Cu, 1.6 Å from the plane", "such_places_per_nm2": 2.41, "r²SCAN": {"site_without_the_guest": {"neighbours": "9 Cu at a mean 2.48 Å and 1 Ti at a mean 2.69 Å", "Voronoi_volume_A3": 11.8}, "guest_to_neighbours_A": {"Cu": [2.27, 2.31, 2.34, 2.36, 2.39, 2.4, 2.63, 2.67], "Ti": [2.62]}, "guest_Voronoi_volume_A3": 11.4, "largest_move_of_the_host_A": 0.12, "guest_Bader_charge_e": -0.78, "segregation_energy_eV": -1.02}}, {"form": "in place of Cu, 1.4 Å from the plane", "such_places_per_nm2": 2.41, "r²SCAN": {"site_without_the_guest": {"neighbours": "9 Cu at a mean 2.54 Å, 1 Ti at a mean 2.67 Å and 4 N at a mean 3.41 Å", "Voronoi_volume_A3": 12.7}, "guest_to_neighbours_A": {"Cu": [2.27, 2.28, 2.33, 2.43, 2.51, 2.56, 2.63, 2.67], "Ti": [2.62]}, "guest_Voronoi_volume_A3": 12.1, "largest_move_of_the_host_A": 0.16, "guest_Bader_charge_e": -0.74, "segregation_energy_eV": -1.02}}, {"form": "interstitial, 1.5 Å from the plane", "such_places_per_nm2": 1.2, "r²SCAN": {"nearest_site_of_the_clean_cell_A": 1.28, "guest_to_neighbours_A": {"Cu": [2.24, 2.24, 2.25, 2.25, 2.61, 2.61, 2.68, 2.69], "Ti": [2.59]}, "guest_Voronoi_volume_A3": 11.9, "largest_move_of_the_host_A": 1.01, "guest_Bader_charge_e": -0.67, "segregation_energy_eV": -0.85}}, {"form": "in place of Cu, 1.3 Å from the plane", "such_places_per_nm2": 2.41, "r²SCAN": {"site_without_the_guest": {"neighbours": "8 Cu at a mean 2.52 Å, 1 N at a mean 2.57 Å and 3 Ti at a mean 3.12 Å", "Voronoi_volume_A3": 12.7}, "guest_off_that_site_A": 0.44, "guest_to_neighbours_A": {"Cu": [2.3, 2.31, 2.34, 2.42, 2.51, 2.57, 2.7, 2.71], "Ti": [2.66], "N": [3.0, 3.34, 3.58]}, "guest_Voronoi_volume_A3": 12.5, "largest_move_of_the_host_A": 0.38, "guest_Bader_charge_e": -0.71, "segregation_energy_eV": -0.83}}, {"form": "near a site of Cu, whose atom it has pushed into a hole, 1.4 Å from the plane", "such_places_per_nm2": 2.41, "r²SCAN": {"site_without_the_guest": {"neighbours": "9 Cu at a mean 2.54 Å, 1 Ti at a mean 2.67 Å and 4 N at a mean 3.41 Å", "Voronoi_volume_A3": 12.7}, "guest_off_that_site_A": 0.69, "guest_to_neighbours_A": {"Cu": [2.18, 2.28, 2.33, 2.34, 2.35, 2.45, 2.45], "Ti": [2.58]}, "guest_Voronoi_volume_A3": 11.2, "largest_move_of_the_host_but_for_the_pushed_atom_A": 1.11, "guest_Bader_charge_e": -0.74, "segregation_energy_eV": -0.78}}, {"form": "in place of Cu, 1.4 Å from the plane", "such_places_per_nm2": 2.41, "r²SCAN": {"site_without_the_guest": {"neighbours": "9 Cu at a mean 2.53 Å, 2 Ti at a mean 3.06 Å and 2 N at a mean 3.10 Å", "Voronoi_volume_A3": 12.6}, "guest_off_that_site_A": 0.32, "guest_to_neighbours_A": {"Cu": [2.3, 2.35, 2.37, 2.39, 2.42, 2.52, 2.52, 2.65, 2.77], "Ti": [2.69], "N": [3.11, 3.32, 3.61, 3.84]}, "guest_Voronoi_volume_A3": 11.8, "largest_move_of_the_host_A": 0.36, "guest_Bader_charge_e": -0.74, "segregation_energy_eV": -0.7}}, {"form": "in place of Cu, 1.9 Å from the plane (the roomiest site)", "such_places_per_nm2": 2.41, "r²SCAN": {"site_without_the_guest": {"neighbours": "13 Cu at a mean 2.70 Å", "Voronoi_volume_A3": 13.3}, "guest_off_that_site_A": 0.76, "guest_to_neighbours_A": {"Cu": [2.29, 2.3, 2.33, 2.37, 2.37, 2.46, 2.53], "Ti": [3.03]}, "guest_Voronoi_volume_A3": 13.0, "largest_move_of_the_host_A": 0.27, "guest_Bader_charge_e": -0.61, "segregation_energy_eV": -0.39}}, {"form": "in place of Cu, 3.1 Å from the plane (the tightest site)", "such_places_per_nm2": 2.41, "r²SCAN": {"site_without_the_guest": {"neighbours": "11 Cu at a mean 2.51 Å", "Voronoi_volume_A3": 11.5}, "guest_to_neighbours_A": {"Cu": [2.37, 2.37, 2.39, 2.4, 2.44, 2.44, 2.47, 2.48, 2.58, 2.74, 2.81]}, "guest_Voronoi_volume_A3": 11.2, "largest_move_of_the_host_A": 0.24, "guest_Bader_charge_e": -0.57, "segregation_energy_eV": -0.37}}], "lowest_form": {"segregation_energy_eV": {"r²SCAN": -1.02, "PBEsol": -0.9, "RPBE": -0.89}, "agreement": "The methods agree on the sign. In r²SCAN, PBEsol and RPBE the interface binds the guest. They span 0.13 eV, or 13% of the largest."}, "cohesion": {"method": "The cell is parted between its two materials by 13 Å of vacuum, with a dipole correction, and relaxed. The change in the work of separation is the guest's energy on the faces less that in its lowest form at the interface (Rice and Wang's measure), so a positive one strengthens it and a negative one embrittles it. This is ideal brittle parting, with no plasticity, and it matters only as far as the guest gathers there. r²SCAN relaxed 5 of the potential's forms on the faces. The two materials stay joined at the cell's second interface.", "lab_check": "This sort missed its lab check, of the sign of a guest's effect on adhesion. With the guest in the lowest form that counted on either face, r²SCAN (in some cases r²SCAN+rVV10) had the right sign in 12 of 13 cases where it lowers a measured adhesion, and in 6 of 11 where it raises one (3 of 11 before we found values on oxides' faces unsound, and stopped counting them). With the guest kept on the wire's face those were 9 of 13 and 9 of 11. Most of the measurements are loose, and a bare face can be far more reactive than a real one.", "with_the_guest_on_the_face_of_the_wire": {"form": "in place of Cu, 0.3 Å beneath the outermost plane of the face of Cu", "r²SCAN": {"site_without_the_guest": {"neighbours": "4 Cu at a mean 2.39 Å"}, "guest_to_neighbours_A": {"Cu": [2.23, 2.23, 2.24, 2.24]}, "largest_move_of_the_host_A": 0.08, "guest_Bader_charge_e": -0.45, "change_in_work_function_eV": 0.48, "segregation_energy_eV": -1.95}, "change_in_work_of_separation_eV_per_guest": {"r²SCAN": -0.92, "PBEsol": -0.85, "RPBE": -0.73}, "at_this_coverage": {"r²SCAN": {"J_m2": -0.18, "percent_of_the_clean_work": -12.3}}, "agreement": "The methods agree on the sign. In r²SCAN, PBEsol and RPBE it lowers the work of separation of the interface. They span 0.19 eV, or 21% of the largest."}, "with_the_guest_on_the_face_of_the_other_material": {"form": "added, 1.6 Å beyond the outermost plane of the face of TiN", "r²SCAN": {"guest_to_neighbours_A": {"N": [1.73]}, "largest_move_of_the_host_A": 0.17, "guest_Bader_charge_e": -0.09, "change_in_work_function_eV": 0.68, "segregation_energy_eV": -0.25}, "change_in_work_of_separation_eV_per_guest": {"r²SCAN": 0.78, "PBEsol": 0.94, "RPBE": 0.68}, "at_this_coverage": {"r²SCAN": {"J_m2": 0.15, "percent_of_the_clean_work": 10.4}}, "agreement": "The methods agree on the sign. In r²SCAN, PBEsol and RPBE it raises the work of this parting, which isn't the easiest. They span 0.26 eV, or 28% of the largest."}}, "structure": {"about": "The lowest form at the interface, relaxed in r²SCAN, in Å, from the guest outwards. The interface is normal to z.", "cell": [[-7.585, 5.057, 0.0], [-5.057, -7.585, 0.0], [3.792, -2.528, 23.66]], "atoms": "P 0.00 0.00 0.00; Cu -0.78 1.20 -1.77; Cu -0.80 -1.37 -1.67; Cu 0.47 2.28 0.21; Cu 2.27 0.05 0.65; Cu 0.56 -2.23 0.63; Cu -2.25 -0.50 0.66; Ti -0.04 -0.09 2.62; Cu 1.70 -1.33 -1.50; Cu 1.82 1.16 -1.57; Cu -2.08 1.96 0.08; Cu -1.76 -2.80 -0.03; N -0.45 1.99 2.67; N 2.08 0.29 2.68; Cu 0.50 -0.11 -3.43; N -2.15 -0.54 2.68; N 0.39 -2.22 2.66; Cu 3.01 2.45 0.31; Cu -3.37 1.04 -1.68; Cu -3.35 -1.45 -1.50; Ti 1.65 2.42 2.70; Cu -2.10 -0.15 -3.42; Cu 2.96 -2.73 0.14; Ti -2.62 1.57 2.70; Ti 2.51 -1.84 2.73; Cu -0.92 3.90 -1.10; Ti -1.72 -2.70 2.67; Cu 0.45 2.46 -3.40; Cu 1.65 3.64 -1.54; Cu 0.43 -2.63 -3.43; Cu -0.85 -4.02 -1.81; Cu 3.01 -0.13 -3.33; Cu 1.70 -3.82 -1.70; Cu 4.32 0.91 -1.11; Cu -4.64 -0.10 0.12; Cu -2.08 2.43 -3.38; Cu 0.40 -4.65 0.07; N -0.03 -0.12 4.72; Cu 4.59 -0.99 0.75; Cu -2.15 -2.66 -3.39; Cu 0.98 4.73 0.64; Ti -0.87 4.01 2.69; Ti 4.16 0.80 2.69; Cu 2.93 2.35 -3.42; Ti -4.26 -0.94 2.70; Cu -3.36 3.56 -1.59; Ti 0.86 -4.32 2.67; Ti -0.46 1.97 4.78; Ti 2.06 0.30 4.77; Ti -2.12 -0.55 4.76; Ti 0.38 -2.21 4.76; Cu -0.83 1.16 -5.16; N 3.74 2.82 2.66; N 1.22 4.52 2.67; Cu -0.84 -1.39 -5.19; N 4.61 -1.39 2.71; N 1.65 2.41 4.72; N 2.92 -3.91 2.71; Cu 1.71 1.14 -5.20; N -2.57 1.56 4.75; Cu 1.71 -1.38 -5.19; N 2.50 -1.81 4.76; N -1.72 -2.65 4.71; Cu -4.63 -0.15 -3.41; Cu 0.39 4.93 -3.31; Cu -1.30 5.84 0.75; Cu -4.63 2.43 -3.41; Cu -5.90 -1.28 -1.59; Cu 0.43 -5.24 -3.42; Cu -2.09 4.92 -3.28; Cu -3.37 1.15 -5.17; N -0.87 4.09 4.72; Cu -3.39 -1.40 -5.18; N 4.18 0.73 4.73; Cu -0.84 3.69 -5.16; N -4.25 -0.97 4.75; N 0.81 -4.33 4.74; Cu -0.85 -3.93 -5.17; Cu 1.67 3.68 -5.19; Ti 1.23 4.52 4.76; Ti 3.78 2.84 4.77; Ti 4.61 -1.37 4.77; Cu 4.22 1.11 -5.18; Ti -0.03 -0.11 6.85; Ti 2.91 -3.92 4.81; N 6.27 1.14 2.71; Cu 0.42 -0.12 -6.96; Cu -3.35 3.68 -5.17; N -0.45 1.99 6.89; N 2.08 0.30 6.88; N -2.14 -0.54 6.89; N 0.40 -2.23 6.88; Cu -2.11 -0.12 -6.95; Cu 0.41 2.40 -6.96; Ti 1.66 2.41 6.85; Cu 0.42 -2.66 -6.95; Ti -2.56 1.56 6.87; Ti 2.50 -1.81 6.87; Ti -1.71 -2.66 6.84; Cu 2.96 -0.13 -6.97; Cu -2.10 2.41 -6.96; Cu -2.11 -2.66 -6.96; Cu -5.90 1.13 -5.18; Cu 2.95 2.41 -6.97; Ti 6.29 1.14 4.76; Cu -5.90 -1.41 -5.18; Ti -0.87 4.09 6.85; Ti 4.18 0.73 6.85; Ti -4.24 -0.96 6.88; Ti 0.82 -4.33 6.88; N 1.24 4.52 6.88; N 3.77 2.83 6.89; Cu -4.64 -0.13 -6.96; N 4.60 -1.39 6.89; N 2.92 -3.91 6.93; Cu 0.41 4.93 -6.98; Cu -4.64 2.40 -6.96; Cu -2.11 4.93 -6.98; Cu -0.86 1.13 -8.74; Cu -0.85 -1.38 -8.75; N -0.02 -0.12 8.93; Cu 1.69 1.15 -8.76; Cu 1.67 -1.38 -8.74; Ti 2.04 0.31 8.92; Ti -0.44 2.02 8.92; Ti -2.09 -0.55 8.92; Ti 0.36 -2.22 8.92; N 1.66 2.41 8.88; N 6.30 1.14 6.89; Cu -3.38 1.15 -8.75; N -1.72 -2.65 8.93; Cu -3.37 -1.40 -8.74; N 2.52 -1.78 9.01; Cu -0.85 3.67 -8.77; Cu -0.84 -3.91 -8.74; Cu 1.67 3.66 -8.76; Cu 4.20 1.14 -8.77; N 4.19 0.73 8.93; Cu -7.17 -0.14 -6.96; N 0.80 -4.32 9.01; Ti 3.76 2.79 8.92; Cu -3.37 3.66 -8.76; Ti 1.28 4.51 8.92; Ti 4.61 -1.34 8.93; Ti 2.92 -3.91 8.96; Cu 0.40 -0.10 -10.54; Cu -5.91 1.13 -8.75; Cu -5.91 -1.38 -8.77; Cu -2.15 -0.12 -10.53; Cu 0.37 2.38 -10.53; Cu 0.43 -2.65 -10.53; N 5.05 -3.51 9.01; Cu 2.92 -0.15 -10.57; Ti 6.29 1.10 8.93; Cu -2.10 2.39 -10.57; Cu -2.12 -2.68 -10.53; Cu 2.97 2.43 -10.53; N 6.72 -0.97 8.93; N 3.33 -6.04 9.01; Cu 0.39 1.12 11.37; Cu -4.63 -0.15 -10.53; Cu 0.36 -1.40 11.44; Cu 2.83 -1.47 11.11; Cu 0.42 4.96 -10.57; Cu -2.09 -1.37 11.44; Cu -4.67 2.43 -10.53; Cu 2.95 1.14 11.37; Cu 0.48 -4.00 11.11; Cu -2.12 4.93 -10.54; Cu 0.37 3.68 11.37; Cu -2.13 -3.89 11.37; Cu 2.92 -3.91 11.55; Cu 5.47 1.11 11.44; Cu 5.44 -1.35 11.44; Cu -7.20 -0.11 -10.57; Cu 5.37 -3.83 11.11; Cu 3.01 -6.36 11.11"}, "run_times": ["relaxations with the learned potential PET-MAD, which propose the guest's sites, 3 runs (108 to 177 atoms): 177 to 473 s each on 16 vCPUs (AMD EPYC, Intel Xeon).", "r²SCAN relaxation, 4 runs (108 to 109 atoms): 95 to 232 s each on 8 vCPUs (AMD EPYC, Intel Xeon).", "r²SCAN single point, with a search for lower electronic states, in the DFT code, 2 runs (108 to 177 atoms): 36 to 73 s each on one H200.", "r²SCAN single point, with a search for lower electronic states, in the DFT code, 2 runs (108 to 177 atoms): 1,045 to 1,613 s each on 16 vCPUs (AMD EPYC, AMD EPYC 9755).", "PBEsol stresses of the perfect crystal, for its lattice, in the DFT code (1 atoms): 4 s on 16 vCPUs (AMD EPYC).", "PBEsol single point, with a search for lower electronic states, in the DFT code (108 atoms): 512 s on 16 vCPUs (Intel Xeon).", "PBEsol single point, with a search for lower electronic states, in the DFT code, 3 runs (108 to 177 atoms): 22 to 48 s each on one H200.", "RPBE stresses of the perfect crystal, for its lattice, in the DFT code (1 atoms): 5 s on 16 vCPUs (AMD EPYC).", "RPBE single point, with a search for lower electronic states, in the DFT code (108 atoms): 506 s on 16 vCPUs (Intel Xeon).", "RPBE single point, with a search for lower electronic states, in the DFT code, 5 runs (108 to 178 atoms): 30 to 53 s each on one H100.", "r²SCAN relaxation, 11 runs (177 to 178 atoms): 263 to 964 s each on 16 vCPUs (AMD EPYC, Intel Xeon, Intel Xeon 6975P-C).", "r²SCAN relaxation, 7 runs (177 to 178 atoms): 15 to 25 s each on one H100.", "r²SCAN single point, with a search for lower electronic states, in the DFT code, 11 runs (177 to 178 atoms): 68 to 116 s each on one H100.", "PBEsol single point, with a search for lower electronic states, in the DFT code, 4 runs (177 to 178 atoms): 47 to 52 s each on one H100.", "RPBE single point, with a search for lower electronic states, in the DFT code, 2 runs (177 atoms): 39 to 46 s each on one H200.", "r²SCAN relaxation (177 atoms): 19 s on one H200."]}